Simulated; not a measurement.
{"formula": "K5Y2Si4O13F", "space_group": "P2_1/m", "property": "point defect", "of": {"defect": "Al on Si's site", "site": ["Si", "2e", 0.5836, 0.25, 0.168]}, "method": {"name": "r²SCAN supercell at one k-point, searched from several starting structures in PBEsol, corrected for its size, and set against HSE06's band edges", "program": "VASP 6.6.1, with our DFT code for the band edges and the permittivity, and pydefect 0.10.1 for the correction", "known_error": "Twenty-four acceptors' levels were 0.26 eV from measured ones on average, and mostly too deep; formation energies were 0.5 eV off for Schottky and Frenkel pairs, nearly all in halides, and a like calculation of neutral oxygen vacancies was 0.8 eV off."}, "notes": ["Only the nearest neighbours are listed, so longer bonds may be left out.", "The remaining notes are on the crystal's structure and ground state.", "The gap in r²SCAN is typically 20 to 30% too narrow, by our tests."], "caution": "Some of these results are doubtful; see the notes after them.", "structure": {"cell": {"a": 7.145, "b": 5.779, "c": 17.972, "beta": 92.45}, "sites": [["K", "2e", 0.0246, 0.25, 0.2502], ["K", "2e", 0.2932, 0.25, 0.6838], ["K", "2e", 0.2984, 0.25, 0.4949], ["K", "2e", 0.6284, 0.25, 0.8049], ["K", "2e", 0.7687, 0.25, 0.0107], ["Y", "2e", 0.0944, 0.25, 0.8691], ["Y", "2e", 0.8303, 0.25, 0.6099], ["Si", "2e", 0.2129, 0.25, 0.0766], ["Si", "2e", 0.4615, 0.25, 0.3261], ["Si", "2e", 0.5836, 0.25, 0.168], ["Si", "2e", 0.8362, 0.25, 0.4166], ["O", "2e", 0.1806, 0.25, 0.9865], ["O", "2e", 0.431, 0.25, 0.2343], ["O", "2e", 0.446, 0.25, 0.0917], ["O", "2e", 0.6891, 0.25, 0.3413], ["O", "2e", 0.7195, 0.25, 0.4921], ["O", "4f", 0.0441, 0.5161, 0.5929], ["O", "4f", 0.1268, 0.0179, 0.1126], ["O", "4f", 0.2931, 0.5173, 0.8283], ["O", "4f", 0.3739, 0.0146, 0.3558], ["F", "2e", 0.9592, 0.25, 0.742]], "relaxed_in": "r²SCAN", "starting_structure": "a calculated one from the Materials Project"}, "values": {"stable_charges": null, "transition_levels": null, "formation_energy_with_fermi_level_at_valence_band_top_eV": null, "formation_energy_with_fermi_level_in_mid_gap_eV": null}, "ground_state": {"method": "r²SCAN", "program": "our DFT code", "energy_above_hull_meV_per_atom": 0, "magnetic_order": "none"}, "notes_on_the_results": {"notes": ["Charges from +1 to −1 were calculated, in a supercell of 100 atoms whose images lie 9.2 Å apart. There, at one mean-value k-point, away from Γ, VASP relaxed eleven defect structures with PBEsol, and then, with r²SCAN, the best at each charge that the defect held. A relaxation stops, often at its first step in the second functional, once it is predicted to gain under 4 meV more in the first or 8 meV in the second, and that gain is counted. One that runs out of steps may have up to 50 meV left. The size correction (after Kumagai and Oba) uses a static permittivity of 8.1 to 11.4 by axis. Of three sites it is on the one that is lowest at a charge of −1, by 0.22 and 0.27 eV in PBEsol. Its other charges were started only there, and on another site its levels may differ. Of the four sites that Si has, only three were calculated.", "The band edges are HSE06's, by our DFT code, 6.2 eV apart. Aligned by the mean electrostatic potential, HSE06's valence-band top lies 0.78 eV below r²SCAN's, and its conduction-band bottom 0.21 eV above r²SCAN's, whose gap is 5.18 eV with the supercell's settings. Unless it is said below, a deep level stays put while those edges move, so its depth changes by that edge's shift.", "The defect's levels aren't settled, since at a charge of +1 a run didn't finish or didn't settle.", "The study goes on without counting those runs of the defect, so none of the numbers below is settled. As the Fermi level rises through the gap, the defect's charge goes from 0 to −1. (0/−1) lies 1.75 eV above the valence-band top and 4.42 eV below the conduction-band bottom: its hole traps itself on a single O (one with 1 Al, 4 K and 1 Y neighbours). That comes from the closed shell's own orbital, counted from the band edge, which avoids the self-interaction that spreads such a carrier. This level moves with that edge, so HSE06's shift is no part of its depth. A missing state could only deepen the acceptor level.", "At a charge of −1, it has 4 O at 1.73 to 1.77 Å, where Si had 4 O at 1.61 to 1.65 Å. At a charge of 0 the defect has the trapped hole. 68% of its orbital is on one O, with 17% on another O nearby. The first O's bond to Al, of 1.73 Å, lengthens by 0.04 Å, its bond to Y, of 2.14 Å, lengthens by 0.17 Å, and its 4 bonds to K, of 2.82 to 3.27 Å, change by between −0.04 and +0.19 Å.", "Formation energy, not settled: 0.32 eV with the Fermi level in mid-gap (1.65 eV at the valence-band top and −2.77 eV at the conduction-band bottom), under the conditions of growth that favour the defect most, with chemical potentials, counted from the elements at 0 K, of −6.92 eV for Al and −7.26 eV for Si, in equilibrium with O₂ gas at 1000 K and 1 bar, solid K₂YF₅ from the Materials Project, solid Y₂SiO₅ from the Materials Project, solid K₃YSi₂O₇ (structure by analogy) and solid KAlSiO₄ from the Materials Project. Where the energy is below zero, the defect would form until it had moved the Fermi level.", "At a charge of 0 the defect can capture an electron from the conduction-band bottom, which frees 4.42 eV. Its luminescence isn't settled, since its levels aren't, so these numbers are only for information. The atoms then move, by 3.0 amu^½ Å in mass-weighted distance, and give 1.25 eV to phonons, so the emission peaks at 3.17 eV. Of that relaxation, 0.33 eV is the correction for the cell's size, mostly for the ions' polarisation beyond it. The motion and its forces are only those within the cell. By the forces that set off that motion, the phonons' mean energy is 63 meV, and so the Huang–Rhys factor is 20. That makes the band 0.66 eV wide at half its height in the cold, and 0.72 eV at 300 K. The two states' parabolas cross 2.0 eV up, which is the classical barrier to capture without light. Any error in HSE06's gap passes into these energies.", "At a charge of +1 at least one starting structure didn't settle, or rearranged the whole cell, and is left out."]}, "run_times": {"this_property": ["Our DFT code, r²SCAN single point (50 atoms, 12 k-points): 25 s on 4 vCPUs (AMD EPYC).", "Our DFT code, HSE06 single point (50 atoms, 8 k-points): 61 s on 32 vCPUs (AMD EPYC).", "Our DFT code, r²SCAN single point with band energies (50 atoms, 24 k-points, bands at 4 k-points): 12 s on 16 vCPUs (AMD EPYC).", "Our DFT code, r²SCAN DFPT Γ-point phonons, permittivity and Born charges with their ground state (50 atoms, 12 k-points, further k-points of its own for the field's response): 2.6 min on 16 vCPUs (AMD EPYC).", "pydefect, finite-size charge corrections, 19 runs: 2 to 4 s each on 4 vCPUs, summing to 46 s.", "Its runs, timed or not, include those on the perfect crystal, and any on an element, but not those behind its hull of competing phases."]}}